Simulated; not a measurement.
{"formula": "BaMn2Sn2", "space_group": "I4/mmm", "property": "shifts of the vibrations at Γ with pressure", "method": {"name": "harmonic modes at Γ, from force constants by displacements in r²SCAN, in cells with 2% less and more volume, with the shape and atoms relaxed, in the same magnetic order", "program": "The DFT code, with our own scripts for the modes and their slopes", "known_error": "In our only test on a metal, Sb, the slope was nearly twice the measured one, while in 14 insulators without moments, half of 62 measured slopes, all under 10 cm⁻¹ per GPa, were met within 0.4."}, "notes": ["A Grüneisen parameter is −d ln ν/d ln V, and a slope is that times the frequency over the bulk modulus, both at zero pressure and 0 K.", "Under 50 cm⁻¹ neither a Grüneisen parameter nor a slope counts as a value, since a small error in the forces can change them much.", "In our tests, two codes' Grüneisen parameters differed by up to 0.15 for lines above 170 cm⁻¹, and mostly by up to 0.4 for those from 90 to 150, and none under 90 was compared. For a line near 90 cm⁻¹ that pressure softens fast, they were −5.9 and −4.4.", "In our tests on 20 non-magnetic metals in r²SCAN, 1.5 times the k-points along each axis changed the highest line's Grüneisen parameter by 3% or less in 18, and by 10 and 14% in the other two.", "The k-points can move a metal's low modes far: in our tests a denser mesh raised one by half in one metal, and made a large imaginary one real in another.", "The values leave out spin–orbit coupling.", "The remaining notes are on the crystal's structure and ground state.", "r²SCAN can give a metal moments that are too large, or that the real one lacks, and can choose the wrong order.", "r²SCAN's large moments on Mn made several metals' volumes over 5% too large in our tests."], "caution": "Some of these results are doubtful; see the notes after them.", "values": {"highest_mode_slope_cm-1_per_GPa": 4.7, "highest_mode_gruneisen_parameter": 1.21, "least_gruneisen_parameter_of_modes_from_50_cm-1": 1.21, "modes": [{"frequency_cm-1": 41, "symmetry": "Eg", "allowed_in": "Raman", "gruneisen_parameter": null, "slope_cm-1_per_GPa": null, "kinetic_energy_and_motion": "Sn 63%, Mn 37%"}, {"frequency_cm-1": 88, "symmetry": "A2u", "allowed_in": "infrared", "gruneisen_parameter": 1.7, "slope_cm-1_per_GPa": 3.1, "kinetic_energy_and_motion": "Ba 70%, Sn 28%"}, {"frequency_cm-1": 95, "symmetry": "Eu", "allowed_in": "infrared", "gruneisen_parameter": 2.0, "slope_cm-1_per_GPa": 3.9, "kinetic_energy_and_motion": "Ba 71%, Sn 17%"}, {"frequency_cm-1": 141, "symmetry": "A1g", "allowed_in": "Raman", "gruneisen_parameter": 1.9, "slope_cm-1_per_GPa": 5.6, "kinetic_energy_and_motion": "Sn 100%"}, {"frequency_cm-1": 157, "symmetry": "B1g", "allowed_in": "Raman", "gruneisen_parameter": 1.4, "slope_cm-1_per_GPa": 4.6, "kinetic_energy_and_motion": "Mn 100%"}, {"frequency_cm-1": 176, "symmetry": "Eg", "allowed_in": "Raman", "gruneisen_parameter": 1.64, "slope_cm-1_per_GPa": 5.9, "kinetic_energy_and_motion": "Mn 63%, Sn 37%"}, {"frequency_cm-1": 188, "symmetry": "Eu", "allowed_in": "infrared", "gruneisen_parameter": 1.47, "slope_cm-1_per_GPa": 5.6, "kinetic_energy_and_motion": "Mn 66%, Sn 34%"}, {"frequency_cm-1": 189, "symmetry": "A2u", "allowed_in": "infrared", "gruneisen_parameter": 1.21, "slope_cm-1_per_GPa": 4.7, "kinetic_energy_and_motion": "Mn 75%, Sn 23%"}], "bulk_modulus_GPa": 49, "percent_change_of_axes_for_1_percent_of_volume": {"a": 0.33, "c": 0.34}}, "structure": {"cell": {"a": 4.752, "c": 11.771}, "sites": [["Ba", "2a", 0, 0, 0], ["Mn", "4d", 0, 0.5, 0.25], ["Sn", "4e", 0, 0, 0.3735]], "relaxed_in": "r²SCAN", "starting_structure": "a calculated one from the Materials Project"}, "ground_state": {"method": "r²SCAN", "program": "dft", "energy_above_hull_meV_per_atom": 0, "magnetic_order": "antiferromagnetic"}, "notes_on_the_results": {"notes": ["If it's really a metal, free electrons largely hide the infrared lines.", "A separate calculation of its harmonic spectrum, by frozen waves, found no imaginary mode at its own wavevectors."]}, "run_times": {"this_property": ["r²SCAN relaxation in a fixed cell, 5 runs (5 atoms, 864 k-points, spin-polarised, 2 steps): 15 to 19 s each on 16 vCPUs (AMD EPYC), summing to 83 s.", "r²SCAN finite-difference Γ-point phonons with their ground state, 3 runs (5 atoms, 864 k-points, spin-polarised): 4.2 to 8.2 min each on 16 vCPUs, summing to 18 min.", "Together these used 5.1 vCPU-hours."]}}